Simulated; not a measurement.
{"material": "amorphous La₀.₈Ta₀.₂O₁.₇ on InGaAs₂", "family": "amorphous insulators on silicon, germanium and other cubic channels", "design": {"channel": "InGaAs2", "host": "La", "guest": "Ta", "share": 0.2, "nitrogen": 0}, "what": "one periodic stack of amorphous La₀.₈Ta₀.₂O₁.₇ and InGaAs₂(001), with two interfaces", "formula": "Ga24In24La37Ta9As40O90", "method": "A stack is periodic, with two abrupt interfaces on InGaAs₂(001), and has no native oxide, interlayer, hydrogen or fixed charge. Both of the channel's faces end in Ga and In. The insulator has just enough extra anions to take the electrons of the faces' cut bonds. The channel is an unstrained, ordered cell of eight atoms, and not a random alloy. The insulator was melted and quenched between the faces by the learned potential PET-MAD, with every mass set to 25 u, under restraints that keep the channel whole, its back bonds free of anions, the anions apart and the film unpolarised. Then r²SCAN relaxed it for up to about eight steps at one k-point, with the channel's inner planes held, and lined up the two sides by the potentials at their atoms. The insulator's edges are medians over 6 cells of the glass alone, which PET-MAD quenched and r²SCAN relaxed. They are from PBE0 with 1/ε∞ of exact exchange, in one snapshot of PET-MAD's zero-point and 300 K vibrations. The channel's edges are HSE06's at r²SCAN's lattice, with the valence edge raised as spin–orbit coupling raises r²SCAN's. The code is our DFT code, but for the channel's lattice and spin–orbit shift and the glass's ε∞, which are VASP's.", "check_against_measurements": {"summary": "This method failed its check, against internal photoemission from one group on 12 channels and photoemission from seven groups on silicon. Between channels, a change in the insulator's conduction edge over the channel's valence edge was 0.68 eV off (root mean square), where 0.5 was allowed and predicting no change gives 0.70. A change of insulator was 0.69 eV off for electrons, against 0.64, and 0.87 for holes, against 0.92. Without silica, both were about twice as far off as predicting no change. Against internal photoemission, the conduction edges of insulators other than silica lay 0.5 eV too low on silicon, on average, and 0.5 eV too high on germanium. Barriers for holes were 0.7 eV too high on average, and Al₂O₃'s and HfO₂'s on silicon 0.9 to 2.3 eV too high. Nine of the alloy channels weren't compared, SiGe among them. The channel's gap, which the barrier for electrons subtracts, is unchecked, as are the density, the permittivity and the bonds.", "properties": {}}, "caveats": ["The potential feels no long-range field, and it sets where the ions near the interface end up, and so the interface's dipole. Melting eight pairs again in r²SCAN moved their mean barriers by up to 0.7 eV, and the standard errors leave that out.", "A stack has a gap if r²SCAN gives it over 0.3 eV at its one k-point. The others are averaged in, and the mean is unsound if they are the majority.", "By our own rule, a cell is partly crystallised if its cations' strongest Bragg peak is over half a perfect crystal's. Glassy ones have 0.15 to 0.4 of it, and some lie between.", "The hybrid's gaps of these glasses can miss those of real films by about 2 eV either way. Silica's is 9.9 eV against a measured 8.9 (Afanas'ev and Stesmans, 2000)."], "this_stack": {"electron_barrier_ev": 2.681, "hole_barrier_ev": 2.279, "r2scan_gap_at_one_k_point_ev": 1.409}, "mean_of_all_stacks": {"electron_barrier_ev": 2.931, "hole_barrier_ev": 2.033, "percent_with_a_gap": 100.0}, "partly_crystallised": false, "strongest_bragg_peak_of_the_cations": 0.21, "mean_atom_of_the_channel_faces": {"bonds_to_insulator_anions": 2.312, "bonds_to_insulator_cations": 0.0, "bonds_along_the_face": 0.0, "share_with_under_four_bonds": 0.0}, "largest_force_left_ev_angstrom": 0.232, "quench_ps": 13.8, "structure_from_learned_potential": {"lattice_angstrom": [[11.782, 0.0, 0.0], [0.0, 11.782, 0.0], [0.0, 0.0, 32.776]], "sites_fractional": [["Ga", 0.0386, 0.0071, 0.4484], ["In", 0.2261, 0.2477, 0.459], ["Ga", 0.9803, 0.4875, 0.4555], ["In", 0.2821, 0.777, 0.454], ["Ga", 0.4906, 0.9898, 0.4424], ["In", 0.7704, 0.2808, 0.4466], ["Ga", 0.5139, 0.4854, 0.4458], ["In", 0.7067, 0.6928, 0.4517], ["As", 0.1114, 0.3793, 0.4095], ["As", 0.38, 0.1398, 0.4079], ["As", 0.1274, 0.8677, 0.4044], ["As", 0.389, 0.6253, 0.4082], ["As", 0.6225, 0.3731, 0.3979], ["As", 0.8895, 0.1227, 0.408], ["As", 0.6166, 0.8601, 0.4051], ["As", 0.8812, 0.6226, 0.4076], ["Ga", 0.0019, 0.2514, 0.3607], ["In", 0.2538, 0.0052, 0.3601], ["Ga", 0.9987, 0.7498, 0.3605], ["In", 0.2501, 0.5019, 0.362], ["Ga", 0.4975, 0.2496, 0.3584], ["In", 0.7506, 0.9988, 0.3602], ["Ga", 0.4966, 0.7458, 0.3587], ["In", 0.7555, 0.5063, 0.3571], ["As", 0.1151, 0.125, 0.3145], ["As", 0.385, 0.375, 0.3145], ["As", 0.1151, 0.625, 0.3145], ["As", 0.385, 0.875, 0.3145], ["As", 0.6151, 0.125, 0.3145], ["As", 0.885, 0.375, 0.3145], ["As", 0.6151, 0.625, 0.3145], ["As", 0.885, 0.875, 0.3145], ["Ga", 0.0, 0.0, 0.2696], ["In", 0.25, 0.25, 0.2696], ["Ga", 0.0, 0.5, 0.2696], ["In", 0.25, 0.75, 0.2696], ["Ga", 0.5, 0.0, 0.2696], ["In", 0.75, 0.25, 0.2696], ["Ga", 0.5, 0.5, 0.2696], ["In", 0.75, 0.75, 0.2696], ["As", 0.1151, 0.375, 0.2247], ["As", 0.385, 0.125, 0.2247], ["As", 0.1151, 0.875, 0.2247], ["As", 0.385, 0.625, 0.2247], ["As", 0.6151, 0.375, 0.2247], ["As", 0.885, 0.125, 0.2247], ["As", 0.6151, 0.875, 0.2247], ["As", 0.885, 0.625, 0.2247], ["Ga", 0.0, 0.25, 0.1797], ["In", 0.25, 0.0, 0.1797], ["Ga", 0.0, 0.75, 0.1797], ["In", 0.25, 0.5, 0.1797], ["Ga", 0.5, 0.25, 0.1797], ["In", 0.75, 0.0, 0.1797], ["Ga", 0.5, 0.75, 0.1797], ["In", 0.75, 0.5, 0.1797], ["As", 0.1151, 0.125, 0.1348], ["As", 0.385, 0.375, 0.1348], ["As", 0.1151, 0.625, 0.1348], ["As", 0.385, 0.875, 0.1348], ["As", 0.6151, 0.125, 0.1348], ["As", 0.885, 0.375, 0.1348], ["As", 0.6151, 0.625, 0.1348], ["As", 0.885, 0.875, 0.1348], ["Ga", 0.9961, 0.0094, 0.089], ["In", 0.2538, 0.2435, 0.0895], ["Ga", 0.0054, 0.4973, 0.0904], ["In", 0.2503, 0.7486, 0.0903], ["Ga", 0.5061, 0.9997, 0.0895], ["In", 0.7507, 0.2455, 0.0876], ["Ga", 0.5007, 0.5007, 0.0897], ["In", 0.7508, 0.7488, 0.0882], ["As", 0.1128, 0.3653, 0.0454], ["As", 0.4065, 0.1368, 0.0446], ["As", 0.1298, 0.8944, 0.0463], ["As", 0.38, 0.6193, 0.0451], ["As", 0.6091, 0.3707, 0.0415], ["As", 0.8728, 0.1147, 0.038], ["As", 0.6101, 0.8677, 0.0412], ["As", 0.8979, 0.6259, 0.043], ["Ga", 0.9751, 0.2628, 0.9974], ["In", 0.3093, 0.98, 0.0047], ["Ga", 0.0038, 0.7813, 0.0045], ["In", 0.2563, 0.4816, 0.9998], ["Ga", 0.491, 0.2686, 0.9852], ["In", 0.7538, 0.9556, 0.9895], ["Ga", 0.478, 0.7489, 0.9963], ["In", 0.7678, 0.474, 0.003], ["La", 0.2941, 0.9632, 0.5377], ["La", 0.4486, 0.532, 0.5404], ["La", 0.6006, 0.7007, 0.8199], ["O", 0.0984, 0.7422, 0.9593], ["La", 0.5194, 0.9195, 0.6141], ["O", 0.6276, 0.5258, 0.714], ["O", 0.9633, 0.9317, 0.4891], ["O", 0.6601, 0.3077, 0.4944], ["O", 0.4514, 0.4049, 0.6792], ["O", 0.7277, 0.0595, 0.937], ["O", 0.9139, 0.8827, 0.974], ["O", 0.6038, 0.5753, 0.4813], ["O", 0.7106, 0.9488, 0.5568], ["La", 0.9976, 0.5513, 0.9441], ["La", 0.8337, 0.573, 0.7239], ["La", 0.0866, 0.382, 0.7331], ["La", 0.2864, 0.5606, 0.8187], ["O", 0.2233, 0.2729, 0.5244], ["O", 0.8849, 0.382, 0.4796], ["O", 0.1417, 0.433, 0.952], ["Ta", 0.5915, 0.9961, 0.8138], ["O", 0.3693, 0.3616, 0.97], ["La", 0.3724, 0.9041, 0.7364], ["O", 0.0076, 0.9818, 0.8829], ["La", 0.1137, 0.1774, 0.8253], ["O", 0.3002, 0.6073, 0.9526], ["O", 0.4303, 0.0084, 0.8155], ["O", 0.839, 0.0437, 0.7298], ["La", 0.2002, 0.059, 0.6371], ["O", 0.765, 0.6215, 0.5654], ["O", 0.4603, 0.6479, 0.6433], ["O", 0.596, 0.6024, 0.8823], ["O", 0.0012, 0.7264, 0.5888], ["O", 0.7432, 0.3045, 0.7301], ["La", 0.7701, 0.9805, 0.485], ["La", 0.3327, 0.2485, 0.7101], ["Ta", 0.7033, 0.765, 0.56], ["O", 0.0928, 0.3237, 0.5896], ["O", 0.6627, 0.0705, 0.6306], ["O", 0.0035, 0.2371, 0.7669], ["O", 0.4942, 0.3568, 0.7589], ["O", 0.4152, 0.3397, 0.5617], ["La", 0.0749, 0.9781, 0.9432], ["O", 0.4278, 0.4114, 0.4838], ["O", 0.5744, 0.1365, 0.8677], ["O", 0.0981, 0.3043, 0.8778], ["O", 0.6013, 0.879, 0.8562], ["O", 0.1352, 0.2151, 0.6921], ["La", 0.9405, 0.6133, 0.8311], ["O", 0.8593, 0.3962, 0.5992], ["O", 0.92, 0.2179, 0.8483], ["O", 0.0146, 0.0162, 0.7945], ["O", 0.8408, 0.622, 0.6548], ["La", 0.3934, 0.9991, 0.9018], ["La", 0.5034, 0.2166, 0.5117], ["O", 0.7928, 0.7088, 0.8794], ["O", 0.5516, 0.6549, 0.9592], ["O", 0.3776, 0.4082, 0.8592], ["O", 0.306, 0.7439, 0.7011], ["O", 0.784, 0.5802, 0.9516], ["O", 0.3039, 0.0547, 0.7022], ["O", 0.937, 0.8086, 0.8281], ["O", 0.517, 0.925, 0.6835], ["O", 0.0647, 0.9461, 0.666], ["La", 0.1182, 0.8742, 0.8291], ["O", 0.7724, 0.6716, 0.7861], ["O", 0.2447, 0.5182, 0.7446], ["O", 0.8968, 0.3804, 0.9723], ["O", 0.2187, 0.7812, 0.5136], ["O", 0.3441, 0.6691, 0.8775], ["La", 0.0267, 0.1786, 0.5418], ["La", 0.8503, 0.288, 0.6559], ["Ta", 0.6395, 0.1836, 0.9176], ["O", 0.5018, 0.1339, 0.9497], ["O", 0.8295, 0.1253, 0.5273], ["La", 0.9961, 0.531, 0.6176], ["O", 0.9251, 0.4524, 0.8861], ["Ta", 0.2502, 0.3418, 0.5787], ["O", 0.2966, 0.1498, 0.87], ["O", 0.0151, 0.2034, 0.9439], ["O", 0.4508, 0.0627, 0.5641], ["O", 0.5913, 0.0651, 0.4758], ["La", 0.4208, 0.58, 0.716], ["O", 0.3157, 0.8907, 0.6077], ["O", 0.9795, 0.5273, 0.7669], ["O", 0.6705, 0.3708, 0.6558], ["O", 0.6101, 0.1291, 0.7789], ["O", 0.5841, 0.3284, 0.9394], ["O", 0.7678, 0.7836, 0.504], ["O", 0.263, 0.5017, 0.5831], ["La", 0.4519, 0.5046, 0.917], ["O", 0.7632, 0.0102, 0.8227], ["O", 0.4366, 0.6516, 0.7851], ["La", 0.0685, 0.0504, 0.7281], ["Ta", 0.6887, 0.6786, 0.9237], ["O", 0.1411, 0.052, 0.57], ["La", 0.2268, 0.2638, 0.9277], ["O", 0.2624, 0.2435, 0.7793], ["La", 0.9281, 0.8059, 0.6479], ["O", 0.114, 0.6343, 0.8879], ["La", 0.8425, 0.8706, 0.7716], ["O", 0.225, 0.8692, 0.8988], ["La", 0.1267, 0.7002, 0.7328], ["La", 0.0208, 0.7517, 0.5202], ["O", 0.1843, 0.888, 0.7582], ["La", 0.6441, 0.051, 0.7068], ["O", 0.7015, 0.8299, 0.9401], ["La", 0.6468, 0.5772, 0.6354], ["O", 0.6617, 0.2303, 0.571], ["O", 0.303, 0.2541, 0.6244], ["O", 0.5884, 0.4698, 0.5797], ["O", 0.8849, 0.1302, 0.6063], ["O", 0.1265, 0.1079, 0.4775], ["La", 0.5179, 0.2834, 0.6203], ["O", 0.777, 0.2624, 0.9048], ["O", 0.3875, 0.854, 0.9686], ["Ta", 0.597, 0.3608, 0.7142], ["O", 0.5361, 0.2092, 0.6934], ["O", 0.2528, 0.0662, 0.9506], ["Ta", 0.2287, 0.7102, 0.9159], ["Ta", 0.937, 0.2962, 0.8972], ["La", 0.4246, 0.244, 0.8208], ["La", 0.8168, 0.9126, 0.8828], ["O", 0.1329, 0.6831, 0.8063], ["O", 0.3812, 0.9172, 0.4724], ["O", 0.9289, 0.7626, 0.7204], ["La", 0.8212, 0.1814, 0.7862], ["O", 0.0234, 0.5773, 0.4968], ["O", 0.6126, 0.8918, 0.7705], ["O", 0.5494, 0.7436, 0.5581], ["O", 0.1053, 0.6514, 0.6617], ["Ta", 0.749, 0.0987, 0.5799], ["La", 0.7565, 0.4217, 0.5408], ["O", 0.957, 0.428, 0.6822], ["O", 0.7147, 0.7998, 0.6165], ["La", 0.2763, 0.706, 0.6306]]}, "structure_after_r2scan": {"lattice_angstrom": [[11.782, 0.0, 0.0], [0.0, 11.782, 0.0], [0.0, 0.0, 32.776]], "sites_fractional": [["Ga", 0.0383, 0.0024, 0.4473], ["In", 0.2206, 0.2453, 0.4578], ["Ga", 0.9714, 0.4718, 0.4586], ["In", 0.2889, 0.7756, 0.4525], ["Ga", 0.4909, 0.9925, 0.4411], ["In", 0.7687, 0.2489, 0.4538], ["Ga", 0.5514, 0.4422, 0.4542], ["In", 0.7019, 0.687, 0.4517], ["As", 0.1082, 0.3795, 0.4094], ["As", 0.3766, 0.14, 0.4066], ["As", 0.1283, 0.8621, 0.404], ["As", 0.4015, 0.6199, 0.4109], ["As", 0.6381, 0.3533, 0.3969], ["As", 0.8938, 0.1161, 0.4066], ["As", 0.6141, 0.8567, 0.4045], ["As", 0.8809, 0.6186, 0.4096], ["Ga", 0.0009, 0.2515, 0.3606], ["In", 0.2514, 0.0023, 0.3601], ["Ga", 0.9979, 0.7478, 0.3605], ["In", 0.2548, 0.5073, 0.3642], ["Ga", 0.4971, 0.2495, 0.3583], ["In", 0.7492, 0.9964, 0.3605], ["Ga", 0.4909, 0.7413, 0.3592], ["In", 0.7542, 0.5045, 0.3581], ["As", 0.1151, 0.125, 0.3145], ["As", 0.385, 0.375, 0.3145], ["As", 0.1151, 0.625, 0.3145], ["As", 0.385, 0.875, 0.3145], ["As", 0.6151, 0.125, 0.3145], ["As", 0.885, 0.375, 0.3145], ["As", 0.6151, 0.625, 0.3145], ["As", 0.885, 0.875, 0.3145], ["Ga", 0.0, 0.0, 0.2696], ["In", 0.25, 0.25, 0.2696], ["Ga", 0.0, 0.5, 0.2696], ["In", 0.25, 0.75, 0.2696], ["Ga", 0.5, 0.0, 0.2696], ["In", 0.75, 0.25, 0.2696], ["Ga", 0.5, 0.5, 0.2696], ["In", 0.75, 0.75, 0.2696], ["As", 0.1151, 0.375, 0.2247], ["As", 0.385, 0.125, 0.2247], ["As", 0.1151, 0.875, 0.2247], ["As", 0.385, 0.625, 0.2247], ["As", 0.6151, 0.375, 0.2247], ["As", 0.885, 0.125, 0.2247], ["As", 0.6151, 0.875, 0.2247], ["As", 0.885, 0.625, 0.2247], ["Ga", 0.0, 0.25, 0.1797], ["In", 0.25, 0.0, 0.1797], ["Ga", 0.0, 0.75, 0.1797], ["In", 0.25, 0.5, 0.1797], ["Ga", 0.5, 0.25, 0.1797], ["In", 0.75, 0.0, 0.1797], ["Ga", 0.5, 0.75, 0.1797], ["In", 0.75, 0.5, 0.1797], ["As", 0.1151, 0.125, 0.1348], ["As", 0.385, 0.375, 0.1348], ["As", 0.1151, 0.625, 0.1348], ["As", 0.385, 0.875, 0.1348], ["As", 0.6151, 0.125, 0.1348], ["As", 0.885, 0.375, 0.1348], ["As", 0.6151, 0.625, 0.1348], ["As", 0.885, 0.875, 0.1348], ["Ga", 0.996, 0.0093, 0.0881], ["In", 0.2512, 0.2467, 0.089], ["Ga", 0.0051, 0.4972, 0.0898], ["In", 0.2504, 0.7484, 0.0898], ["Ga", 0.5066, 0.9993, 0.0889], ["In", 0.7495, 0.2455, 0.087], ["Ga", 0.4986, 0.5016, 0.0891], ["In", 0.7493, 0.7503, 0.0881], ["As", 0.1091, 0.3645, 0.044], ["As", 0.407, 0.1406, 0.0454], ["As", 0.1301, 0.894, 0.046], ["As", 0.376, 0.6175, 0.044], ["As", 0.6016, 0.3678, 0.0422], ["As", 0.8705, 0.1124, 0.0376], ["As", 0.6063, 0.865, 0.041], ["As", 0.8967, 0.6274, 0.0442], ["Ga", 0.968, 0.2639, 0.9963], ["In", 0.3069, 0.9868, 0.0046], ["Ga", 0.0036, 0.7788, 0.0045], ["In", 0.2455, 0.4857, 0.9967], ["Ga", 0.4801, 0.2679, 0.983], ["In", 0.7506, 0.9503, 0.9883], ["Ga", 0.4701, 0.7489, 0.9947], ["In", 0.7633, 0.4733, 0.007], ["La", 0.2733, 0.9661, 0.5338], ["La", 0.434, 0.5291, 0.5387], ["La", 0.5837, 0.693, 0.8155], ["O", 0.0935, 0.7337, 0.9592], ["La", 0.5074, 0.9212, 0.6085], ["O", 0.6148, 0.5205, 0.7125], ["O", 0.9588, 0.9295, 0.4878], ["O", 0.6385, 0.3279, 0.4878], ["O", 0.4404, 0.3982, 0.6771], ["O", 0.7222, 0.061, 0.9381], ["O", 0.9126, 0.8801, 0.9744], ["O", 0.616, 0.563, 0.4845], ["O", 0.7023, 0.9522, 0.5527], ["La", 0.9748, 0.5566, 0.9405], ["La", 0.821, 0.5666, 0.7222], ["La", 0.0711, 0.3734, 0.7313], ["La", 0.275, 0.5465, 0.8156], ["O", 0.2082, 0.2785, 0.5224], ["O", 0.8884, 0.3551, 0.4825], ["O", 0.1283, 0.4428, 0.9497], ["Ta", 0.5817, 0.9876, 0.8134], ["O", 0.3591, 0.3625, 0.968], ["La", 0.3645, 0.8931, 0.7327], ["O", 0.0057, 0.9795, 0.881], ["La", 0.1009, 0.1649, 0.825], ["O", 0.3007, 0.6104, 0.9516], ["O", 0.4221, 0.9988, 0.8219], ["O", 0.8218, 0.0361, 0.7282], ["La", 0.1882, 0.0614, 0.6342], ["O", 0.7529, 0.6189, 0.5674], ["O", 0.4471, 0.6414, 0.6399], ["O", 0.5985, 0.6047, 0.8806], ["O", 0.984, 0.728, 0.584], ["O", 0.7308, 0.2977, 0.7283], ["La", 0.7659, 0.9701, 0.4818], ["La", 0.3219, 0.2438, 0.7101], ["Ta", 0.6999, 0.7654, 0.5598], ["O", 0.0785, 0.3256, 0.5879], ["O", 0.6493, 0.0832, 0.6248], ["O", 0.9945, 0.2262, 0.7661], ["O", 0.4824, 0.3509, 0.7573], ["O", 0.4005, 0.3384, 0.5601], ["La", 0.0729, 0.9727, 0.9414], ["O", 0.4214, 0.4047, 0.4823], ["O", 0.569, 0.1284, 0.8679], ["O", 0.0874, 0.3021, 0.8745], ["O", 0.6046, 0.8638, 0.8535], ["O", 0.1233, 0.2097, 0.6899], ["La", 0.9308, 0.6064, 0.8295], ["O", 0.8433, 0.3941, 0.5967], ["O", 0.9073, 0.2088, 0.8472], ["O", 0.0037, 0.0028, 0.7923], ["O", 0.8273, 0.6192, 0.6535], ["La", 0.387, 0.0009, 0.9018], ["La", 0.4887, 0.2134, 0.5107], ["O", 0.8168, 0.6975, 0.8887], ["O", 0.5438, 0.6568, 0.9576], ["O", 0.3705, 0.4015, 0.859], ["O", 0.2939, 0.7367, 0.6976], ["O", 0.7676, 0.5801, 0.9567], ["O", 0.29, 0.0492, 0.7024], ["O", 0.9243, 0.8029, 0.8273], ["O", 0.5047, 0.9236, 0.6783], ["O", 0.0511, 0.9494, 0.6637], ["La", 0.1096, 0.8613, 0.8271], ["O", 0.7592, 0.6649, 0.7853], ["O", 0.2319, 0.5051, 0.7409], ["O", 0.8873, 0.3827, 0.9744], ["O", 0.2104, 0.7788, 0.5101], ["O", 0.3299, 0.6546, 0.8743], ["La", 0.012, 0.1884, 0.5381], ["La", 0.8386, 0.2816, 0.6529], ["Ta", 0.6328, 0.1807, 0.9174], ["O", 0.4922, 0.1314, 0.9489], ["O", 0.8089, 0.1359, 0.5181], ["La", 0.9811, 0.5284, 0.6139], ["O", 0.9128, 0.4475, 0.8834], ["Ta", 0.237, 0.3417, 0.5774], ["O", 0.2849, 0.1473, 0.8702], ["O", 0.005, 0.2063, 0.9423], ["O", 0.4351, 0.0645, 0.5603], ["O", 0.5953, 0.0745, 0.4716], ["La", 0.4069, 0.5711, 0.7121], ["O", 0.3037, 0.8907, 0.6031], ["O", 0.9659, 0.517, 0.7649], ["O", 0.6586, 0.3649, 0.654], ["O", 0.5929, 0.121, 0.7782], ["O", 0.576, 0.3262, 0.9399], ["O", 0.7683, 0.7768, 0.504], ["O", 0.25, 0.5018, 0.5821], ["La", 0.4484, 0.5051, 0.9149], ["O", 0.7526, 0.0042, 0.8207], ["O", 0.419, 0.6444, 0.7815], ["La", 0.0668, 0.0425, 0.7269], ["Ta", 0.6854, 0.6786, 0.9236], ["O", 0.1275, 0.0616, 0.5678], ["La", 0.2159, 0.268, 0.9252], ["O", 0.2525, 0.2334, 0.7794], ["La", 0.9218, 0.8021, 0.6463], ["O", 0.0975, 0.6351, 0.8857], ["La", 0.8312, 0.8644, 0.7696], ["O", 0.2213, 0.8605, 0.8987], ["La", 0.1166, 0.6911, 0.7303], ["La", 0.0112, 0.7439, 0.5166], ["O", 0.1789, 0.8763, 0.7575], ["La", 0.6301, 0.0469, 0.7047], ["O", 0.6946, 0.8322, 0.9385], ["La", 0.6352, 0.5722, 0.6327], ["O", 0.6426, 0.2326, 0.5631], ["O", 0.2903, 0.2524, 0.6227], ["O", 0.5755, 0.4677, 0.5769], ["O", 0.8721, 0.1359, 0.5978], ["O", 0.1279, 0.1011, 0.4771], ["La", 0.5069, 0.278, 0.618], ["O", 0.7665, 0.2639, 0.9039], ["O", 0.3875, 0.8628, 0.9693], ["Ta", 0.5851, 0.3553, 0.7124], ["O", 0.5225, 0.204, 0.6918], ["O", 0.2434, 0.0698, 0.9517], ["Ta", 0.2179, 0.7015, 0.9137], ["Ta", 0.9271, 0.2921, 0.8949], ["La", 0.415, 0.2352, 0.8203], ["La", 0.8139, 0.9065, 0.8809], ["O", 0.1207, 0.6707, 0.8039], ["O", 0.382, 0.9198, 0.4715], ["O", 0.9212, 0.7566, 0.7195], ["La", 0.8109, 0.1727, 0.7837], ["O", 0.9945, 0.5581, 0.5033], ["O", 0.5916, 0.8857, 0.7685], ["O", 0.5454, 0.7474, 0.5578], ["O", 0.09, 0.6543, 0.6574], ["Ta", 0.7336, 0.1039, 0.5736], ["La", 0.7463, 0.4308, 0.5376], ["O", 0.9453, 0.4224, 0.679], ["O", 0.7132, 0.8098, 0.6148], ["La", 0.2649, 0.7047, 0.6268]]}, "definitions": "The barrier for holes is the channel's valence edge less the insulator's, and that for electrons is the insulator's conduction edge less the channel's. By our own rule, the glass's valence edge passes over one filled level for every 20 anions, which in oxides usually puts it 0.2 to 0.7 eV under the highest, and with nitrogen can put it further. Its conduction edge passes over up to as many empty levels that are spread over fewer than ten atoms.", "run_times": ["r²SCAN and HSE06 on the channel's crystal in our DFT code (8 atoms): 279 s on 16 vCPUs (AMD EPYC).", "melt, quench and vibrations of the glass with PET-MAD, 6 runs (92 atoms): 777 to 932 s each on 4 vCPUs (Intel Xeon).", "r²SCAN relaxation of the glass in our DFT code, 6 runs (92 atoms): 192 to 1,017 s each on 16 vCPUs (AMD EPYC, Intel Xeon).", "levels of the glass in our DFT code, once with HSE06 and twice with dielectric-dependent PBE0, 6 runs (92 atoms): 218 to 322 s each on 16 vCPUs (AMD EPYC).", "melt and quench of the insulator on the channel with PET-MAD, 10 runs (224 atoms): 436 to 1,439 s each on 16 vCPUs (AMD EPYC, Intel Xeon).", "r²SCAN relaxation of the stack in our DFT code, 10 runs (224 atoms): 288 to 660 s each on 16 vCPUs (AMD EPYC, Intel Xeon)."]}